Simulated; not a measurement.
{"material": "amorphous P₀.₇La₀.₃O₂.₂ on 4H-SiC", "family": "amorphous insulators on GaN and silicon carbide", "design": {"channel": "4H-SiC", "host": "P", "guest": "La", "share": 0.3, "nitrogen": 0}, "what": "one periodic stack of amorphous P₀.₇La₀.₃O₂.₂ and 4H-SiC(0001), with two interfaces", "formula": "La9C120H24O78P21Si120", "method": "Quenched from the melt with the learned potential PET-MAD, and partly relaxed in r²SCAN with the channel's inner planes held. The barriers use this stack's line-up, HSE06 edges for the channel, and dielectric-dependent PBE0 edges for the vibrating glass. The channel is two mirrored halves, whose backs are capped with hydrogen and face each other across a gap.", "check_against_measurements": {"summary": "Barriers for holes were compared with 18 photoemission values from three groups, mostly of simple oxides on GaN. A change of insulator within one group's values was 0.63 eV off, against 1.03 eV for predicting no change, but among the metal oxides alone it was hardly better than predicting no change. Barriers for electrons failed the same check (1.6 eV off, no better than no change), and oxynitrides, the interface's own dipole and the other properties are unchecked.", "properties": {"barrier for holes": {"bar": "missed, with an error in a change of 0.63 eV, where 0.5 was allowed and predicting no change gives 1.03", "least_change_taken_as_resolved": "0.65 eV"}}, "failed": {"barrier for electrons": "an error in a change of 1.63 eV, against a bar of 0.50 and 1.60 for predicting no change"}}, "known_limit": "Against 12 measured cases on GaN and SiC, ten of this method's conduction edges were within about 0.8 eV, as often high as low. MgO's was about 3 eV too low, and that of an oxide of Al and Ti 1.5 eV too high. So a change in the barrier for electrons between insulators was no better than predicting none.", "caveats": ["By our own rule, a cell is partly crystallised if its cations' strongest Bragg peak is over half a perfect crystal's. Glassy ones have 0.15 to 0.4 of it, and some lie between.", "The hybrid's gaps of these glasses can miss those of real films by about 2 eV either way. Silica's is 9.9 eV against a measured 8.9 (Afanas'ev and Stesmans, 2000), and MgO's barriers on GaN are 2.3 eV for holes and 0.1 for electrons, against a measured 1.2 and 2.8 (Supardan and colleagues, 2019)."], "quench_ps": 13.8, "partly_crystallised": false, "strongest_bragg_peak_of_the_cations": 0.264, "barriers_ev": {"electrons": 3.541, "holes": 2.07}, "r2scan_gap_at_one_k_point_ev": 2.425, "largest_force_left_ev_angstrom": 0.049, "structure_from_learned_potential": {"lattice_angstrom": [[9.228, 5.328, 0.0], [-9.228, 5.328, 0.0], [0.0, 0.0, 46.611]], "sites_fractional": [["Si", 0.9982, 0.5057, 0.589], ["Si", 0.1708, 0.8342, 0.5873], ["Si", 0.0054, 0.0052, 0.5871], ["Si", 0.1641, 0.3373, 0.5877], ["Si", 0.3343, 0.6726, 0.585], ["Si", 0.3384, 0.174, 0.5864], ["Si", 0.5008, 0.5012, 0.5864], ["Si", 0.6645, 0.8407, 0.5908], ["Si", 0.4996, 0.0017, 0.5852], ["Si", 0.6654, 0.3365, 0.5853], ["Si", 0.8289, 0.6711, 0.5886], ["Si", 0.8328, 0.1742, 0.5919], ["C", 0.1658, 0.6686, 0.5733], ["C", 0.3323, 0.0042, 0.5739], ["C", 0.17, 0.1726, 0.5744], ["C", 0.3337, 0.5029, 0.5752], ["C", 0.5015, 0.8371, 0.5729], ["C", 0.5004, 0.3368, 0.5722], ["C", 0.6647, 0.6719, 0.5753], ["C", 0.8362, 0.0057, 0.5768], ["C", 0.6667, 0.1693, 0.5747], ["C", 0.8312, 0.5052, 0.5746], ["C", 0.0011, 0.8341, 0.5758], ["C", 0.9986, 0.3375, 0.5754], ["Si", 0.1661, 0.6668, 0.5334], ["Si", 0.3329, 0.0006, 0.5333], ["Si", 0.1669, 0.1678, 0.5336], ["Si", 0.3332, 0.5004, 0.5337], ["Si", 0.501, 0.834, 0.5332], ["Si", 0.5001, 0.3338, 0.5326], ["Si", 0.6664, 0.6678, 0.5343], ["Si", 0.8336, 0.0013, 0.5351], ["Si", 0.6674, 0.167, 0.5339], ["Si", 0.833, 0.5013, 0.5339], ["Si", 0.9998, 0.8327, 0.5341], ["Si", 0.9993, 0.3336, 0.5346], ["C", 0.1667, 0.5, 0.5205], ["C", 0.3333, 0.8333, 0.5205], ["C", 0.1667, 1.0, 0.5205], ["C", 0.3333, 0.3333, 0.5205], ["C", 0.5, 0.6667, 0.5205], ["C", 0.5, 0.1667, 0.5205], ["C", 0.6667, 0.5, 0.5205], ["C", 0.8333, 0.8333, 0.5205], ["C", 0.6667, 1.0, 0.5205], ["C", 0.8333, 0.3333, 0.5205], ["C", 0.0, 0.6667, 0.5205], ["C", 0.0, 0.1667, 0.5205], ["Si", 0.1667, 0.5, 0.4799], ["Si", 0.3333, 0.8333, 0.4799], ["Si", 0.1667, 1.0, 0.4799], ["Si", 0.3333, 0.3333, 0.4799], ["Si", 0.5, 0.6667, 0.4799], ["Si", 0.5, 0.1667, 0.4799], ["Si", 0.6667, 0.5, 0.4799], ["Si", 0.8333, 0.8333, 0.4799], ["Si", 0.6667, 1.0, 0.4799], ["Si", 0.8333, 0.3333, 0.4799], ["Si", 0.0, 0.6667, 0.4799], ["Si", 0.0, 0.1667, 0.4799], ["C", 0.1667, 0.6667, 0.4664], ["C", 0.3333, 0.0, 0.4664], ["C", 0.1667, 0.1667, 0.4664], ["C", 0.3333, 0.5, 0.4664], ["C", 0.5, 0.8333, 0.4664], ["C", 0.5, 0.3333, 0.4664], ["C", 0.6667, 0.6667, 0.4664], ["C", 0.8333, 0.0, 0.4664], ["C", 0.6667, 0.1667, 0.4664], ["C", 0.8333, 0.5, 0.4664], ["C", 0.0, 0.8333, 0.4664], ["C", 0.0, 0.3333, 0.4664], ["Si", 0.1667, 0.6667, 0.4259], ["Si", 0.3333, 0.0, 0.4259], ["Si", 0.1667, 0.1667, 0.4259], ["Si", 0.3333, 0.5, 0.4259], ["Si", 0.5, 0.8333, 0.4259], ["Si", 0.5, 0.3333, 0.4259], ["Si", 0.6667, 0.6667, 0.4259], ["Si", 0.8333, 0.0, 0.4259], ["Si", 0.6667, 0.1667, 0.4259], ["Si", 0.8333, 0.5, 0.4259], ["Si", 0.0, 0.8333, 0.4259], ["Si", 0.0, 0.3333, 0.4259], ["C", 1.0, 0.5, 0.4125], ["C", 0.1667, 0.8333, 0.4125], ["C", 0.0, 0.0, 0.4125], ["C", 0.1667, 0.3333, 0.4125], ["C", 0.3333, 0.6667, 0.4125], ["C", 0.3333, 0.1667, 0.4125], ["C", 0.5, 0.5, 0.4125], ["C", 0.6667, 0.8333, 0.4125], ["C", 0.5, 1.0, 0.4125], ["C", 0.6667, 0.3333, 0.4125], ["C", 0.8333, 0.6667, 0.4125], ["C", 0.8333, 0.1667, 0.4125], ["Si", 1.0, 0.5, 0.3719], ["Si", 0.1667, 0.8333, 0.3719], ["Si", 0.0, 0.0, 0.3719], ["Si", 0.1667, 0.3333, 0.3719], ["Si", 0.3333, 0.6667, 0.3719], ["Si", 0.3333, 0.1667, 0.3719], ["Si", 0.5, 0.5, 0.3719], ["Si", 0.6667, 0.8333, 0.3719], ["Si", 0.5, 1.0, 0.3719], ["Si", 0.6667, 0.3333, 0.3719], ["Si", 0.8333, 0.6667, 0.3719], ["Si", 0.8333, 0.1667, 0.3719], ["C", 0.1667, 0.6667, 0.3583], ["C", 0.3333, 0.0, 0.3583], ["C", 0.1667, 0.1667, 0.3583], ["C", 0.3333, 0.5, 0.3583], ["C", 0.5, 0.8333, 0.3583], ["C", 0.5, 0.3333, 0.3583], ["C", 0.6667, 0.6667, 0.3583], ["C", 0.8333, 0.0, 0.3583], ["C", 0.6667, 0.1667, 0.3583], ["C", 0.8333, 0.5, 0.3583], ["C", 0.0, 0.8333, 0.3583], ["C", 0.0, 0.3333, 0.3583], ["H", 0.1667, 0.6667, 0.3354], ["H", 0.3333, 0.0, 0.3354], ["H", 0.1667, 0.1667, 0.3354], ["H", 0.3333, 0.5, 0.3354], ["H", 0.5, 0.8333, 0.3354], ["H", 0.5, 0.3333, 0.3354], ["H", 0.6667, 0.6667, 0.3354], ["H", 0.8333, 0.0, 0.3354], ["H", 0.6667, 0.1667, 0.3354], ["H", 0.8333, 0.5, 0.3354], ["H", 0.0, 0.8333, 0.3354], ["H", 0.0, 0.3333, 0.3354], ["Si", 0.0009, 0.5024, 0.0012], ["Si", 0.1701, 0.8343, 0.0013], ["Si", 0.0008, 0.0018, 0.0006], ["Si", 0.1646, 0.3289, 0.0002], ["Si", 0.3381, 0.6665, 0.0006], ["Si", 0.3326, 0.1651, 0.9988], ["Si", 0.5007, 0.4995, 0.9997], ["Si", 0.6624, 0.8283, 0.0003], ["Si", 0.5004, 0.9974, 0.9988], ["Si", 0.6662, 0.3307, 0.9976], ["Si", 0.8379, 0.6652, 0.0003], ["Si", 0.8326, 0.165, 0.9996], ["C", 0.1702, 0.6667, 0.0136], ["C", 0.3344, 0.9997, 0.0134], ["C", 0.1656, 0.1657, 0.0137], ["C", 0.3314, 0.496, 0.013], ["C", 0.5006, 0.8316, 0.0143], ["C", 0.5003, 0.3331, 0.0125], ["C", 0.67, 0.6652, 0.0129], ["C", 0.8313, 0.9975, 0.0125], ["C", 0.6683, 0.1654, 0.0126], ["C", 0.8335, 0.4986, 0.0136], ["C", 0.0016, 0.8353, 0.0131], ["C", 0.9995, 0.3331, 0.0125], ["Si", 0.1679, 0.667, 0.0543], ["Si", 0.3338, 0.0001, 0.0538], ["Si", 0.1669, 0.1666, 0.0542], ["Si", 0.3327, 0.4987, 0.054], ["Si", 0.5, 0.8334, 0.0543], ["Si", 0.5002, 0.3333, 0.0533], ["Si", 0.6674, 0.666, 0.0539], ["Si", 0.8323, 0.9994, 0.0539], ["Si", 0.667, 0.1665, 0.0534], ["Si", 0.8325, 0.4992, 0.054], ["Si", 0.0003, 0.8342, 0.0542], ["Si", 0.9995, 0.3333, 0.054], ["C", 0.1667, 0.5, 0.0674], ["C", 0.3333, 0.8333, 0.0674], ["C", 0.1667, 1.0, 0.0674], ["C", 0.3333, 0.3333, 0.0674], ["C", 0.5, 0.6667, 0.0674], ["C", 0.5, 0.1667, 0.0674], ["C", 0.6667, 0.5, 0.0674], ["C", 0.8333, 0.8333, 0.0674], ["C", 0.6667, 1.0, 0.0674], ["C", 0.8333, 0.3333, 0.0674], ["C", 0.0, 0.6667, 0.0674], ["C", 0.0, 0.1667, 0.0674], ["Si", 0.1667, 0.5, 0.108], ["Si", 0.3333, 0.8333, 0.108], ["Si", 0.1667, 1.0, 0.108], ["Si", 0.3333, 0.3333, 0.108], ["Si", 0.5, 0.6667, 0.108], ["Si", 0.5, 0.1667, 0.108], ["Si", 0.6667, 0.5, 0.108], ["Si", 0.8333, 0.8333, 0.108], ["Si", 0.6667, 1.0, 0.108], ["Si", 0.8333, 0.3333, 0.108], ["Si", 0.0, 0.6667, 0.108], ["Si", 0.0, 0.1667, 0.108], ["C", 0.1667, 0.6667, 0.1216], ["C", 0.3333, 0.0, 0.1216], ["C", 0.1667, 0.1667, 0.1216], ["C", 0.3333, 0.5, 0.1216], ["C", 0.5, 0.8333, 0.1216], ["C", 0.5, 0.3333, 0.1216], ["C", 0.6667, 0.6667, 0.1216], ["C", 0.8333, 0.0, 0.1216], ["C", 0.6667, 0.1667, 0.1216], ["C", 0.8333, 0.5, 0.1216], ["C", 0.0, 0.8333, 0.1216], ["C", 0.0, 0.3333, 0.1216], ["Si", 0.1667, 0.6667, 0.1621], ["Si", 0.3333, 0.0, 0.1621], ["Si", 0.1667, 0.1667, 0.1621], ["Si", 0.3333, 0.5, 0.1621], ["Si", 0.5, 0.8333, 0.1621], ["Si", 0.5, 0.3333, 0.1621], ["Si", 0.6667, 0.6667, 0.1621], ["Si", 0.8333, 0.0, 0.1621], ["Si", 0.6667, 0.1667, 0.1621], ["Si", 0.8333, 0.5, 0.1621], ["Si", 0.0, 0.8333, 0.1621], ["Si", 0.0, 0.3333, 0.1621], ["C", 1.0, 0.5, 0.1754], ["C", 0.1667, 0.8333, 0.1754], ["C", 0.0, 0.0, 0.1754], ["C", 0.1667, 0.3333, 0.1754], ["C", 0.3333, 0.6667, 0.1754], ["C", 0.3333, 0.1667, 0.1754], ["C", 0.5, 0.5, 0.1754], ["C", 0.6667, 0.8333, 0.1754], ["C", 0.5, 1.0, 0.1754], ["C", 0.6667, 0.3333, 0.1754], ["C", 0.8333, 0.6667, 0.1754], ["C", 0.8333, 0.1667, 0.1754], ["Si", 1.0, 0.5, 0.2161], ["Si", 0.1667, 0.8333, 0.2161], ["Si", 0.0, 0.0, 0.2161], ["Si", 0.1667, 0.3333, 0.2161], ["Si", 0.3333, 0.6667, 0.2161], ["Si", 0.3333, 0.1667, 0.2161], ["Si", 0.5, 0.5, 0.2161], ["Si", 0.6667, 0.8333, 0.2161], ["Si", 0.5, 1.0, 0.2161], ["Si", 0.6667, 0.3333, 0.2161], ["Si", 0.8333, 0.6667, 0.2161], ["Si", 0.8333, 0.1667, 0.2161], ["C", 0.1667, 0.6667, 0.2296], ["C", 0.3333, 0.0, 0.2296], ["C", 0.1667, 0.1667, 0.2296], ["C", 0.3333, 0.5, 0.2296], ["C", 0.5, 0.8333, 0.2296], ["C", 0.5, 0.3333, 0.2296], ["C", 0.6667, 0.6667, 0.2296], ["C", 0.8333, 0.0, 0.2296], ["C", 0.6667, 0.1667, 0.2296], ["C", 0.8333, 0.5, 0.2296], ["C", 0.0, 0.8333, 0.2296], ["C", 0.0, 0.3333, 0.2296], ["H", 0.1667, 0.6667, 0.2526], ["H", 0.3333, 0.0, 0.2526], ["H", 0.1667, 0.1667, 0.2526], ["H", 0.3333, 0.5, 0.2526], ["H", 0.5, 0.8333, 0.2526], ["H", 0.5, 0.3333, 0.2526], ["H", 0.6667, 0.6667, 0.2526], ["H", 0.8333, 0.0, 0.2526], ["H", 0.6667, 0.1667, 0.2526], ["H", 0.8333, 0.5, 0.2526], ["H", 0.0, 0.8333, 0.2526], ["H", 0.0, 0.3333, 0.2526], ["O", 0.6428, 0.9224, 0.7652], ["O", 0.3702, 0.036, 0.8495], ["La", 0.9912, 0.0357, 0.8104], ["P", 0.7057, 0.8183, 0.7561], ["O", 0.2231, 0.8091, 0.7119], ["P", 0.7166, 0.084, 0.7763], ["O", 0.3622, 0.6646, 0.9652], ["O", 0.1064, 0.9071, 0.8332], ["O", 0.3423, 0.8128, 0.7575], ["O", 0.8554, 0.01, 0.7127], ["O", 0.7555, 0.4106, 0.7633], ["P", 0.3454, 0.8356, 0.634], ["O", 0.5749, 0.4517, 0.8621], ["O", 0.989, 0.5225, 0.6225], ["O", 0.8962, 0.6714, 0.673], ["O", 0.864, 0.1633, 0.9629], ["O", 0.053, 0.0126, 0.6215], ["O", 0.2891, 0.3632, 0.67], ["O", 0.0269, 0.6722, 0.9214], ["P", 0.3535, 0.8001, 0.7221], ["O", 0.1388, 0.1008, 0.7321], ["O", 0.5004, 0.5302, 0.9647], ["O", 0.7578, 0.5673, 0.9008], ["O", 0.8151, 0.6857, 0.6242], ["O", 0.6026, 0.121, 0.7822], ["La", 0.6476, 0.9217, 0.6759], ["O", 0.8644, 0.8982, 0.7633], ["P", 0.0412, 0.0167, 0.6544], ["P", 0.6763, 0.4697, 0.8362], ["P", 0.8798, 0.1583, 0.7195], ["O", 0.7943, 0.0868, 0.8861], ["O", 0.4961, 0.3665, 0.9127], ["O", 0.5341, 0.3473, 0.6666], ["La", 0.5111, 0.2885, 0.7751], ["O", 0.3162, 0.9198, 0.8028], ["O", 0.502, 0.9249, 0.7133], ["O", 0.4754, 0.9749, 0.8884], ["P", 0.0114, 0.6688, 0.9527], ["P", 0.1498, 0.234, 0.7454], ["O", 0.6377, 0.8023, 0.965], ["O", 0.1194, 0.8416, 0.7668], ["O", 0.3456, 0.6561, 0.7163], ["P", 0.2621, 0.0005, 0.8239], ["O", 0.2501, 0.9883, 0.8994], ["La", 0.8528, 0.3963, 0.6624], ["La", 0.4801, 0.149, 0.9332], ["O", 0.3705, 0.2002, 0.6225], ["O", 0.5001, 0.4703, 0.622], ["P", 0.0011, 0.1621, 0.9514], ["O", 0.7816, 0.8033, 0.8211], ["P", 0.6256, 0.4259, 0.8939], ["O", 0.8329, 0.5688, 0.8422], ["O", 0.0102, 0.1665, 0.9185], ["O", 0.0344, 0.1566, 0.6613], ["P", 0.9264, 0.068, 0.8882], ["P", 0.1496, 0.3287, 0.6563], ["P", 0.7582, 0.4837, 0.7349], ["O", 0.6364, 0.3208, 0.8246], ["P", 0.6287, 0.6943, 0.8123], ["O", 0.6552, 0.6719, 0.6678], ["La", 0.0317, 0.8546, 0.7204], ["O", 0.3351, 0.6961, 0.6203], ["O", 0.0219, 0.1338, 0.862], ["O", 0.0081, 0.5307, 0.9655], ["O", 0.475, 0.9777, 0.6204], ["O", 0.3812, 0.8392, 0.6644], ["O", 0.8731, 0.6696, 0.9645], ["O", 0.0894, 0.2161, 0.7754], ["O", 0.8993, 0.9186, 0.895], ["O", 0.6653, 0.325, 0.9637], ["O", 0.6608, 0.3015, 0.8871], ["La", 0.4576, 0.5164, 0.7065], ["O", 0.9986, 0.0255, 0.9639], ["O", 0.6432, 0.34, 0.6211], ["O", 0.0784, 0.4086, 0.6666], ["O", 0.8104, 0.1931, 0.6947], ["O", 0.8054, 0.1027, 0.8031], ["O", 0.4988, 0.6692, 0.9195], ["O", 0.59, 0.4281, 0.7304], ["O", 0.4978, 0.9915, 0.9649], ["O", 0.5056, 0.6973, 0.825], ["O", 0.823, 0.1908, 0.6256], ["O", 0.6495, 0.7585, 0.7268], ["O", 0.2066, 0.8376, 0.623], ["P", 0.3194, 0.9274, 0.88], ["P", 0.506, 0.3382, 0.6357], ["O", 0.8144, 0.4359, 0.7098], ["O", 0.6514, 0.8489, 0.6246], ["O", 0.2825, 0.136, 0.8093], ["O", 0.6175, 0.6882, 0.7773], ["P", 0.8045, 0.7163, 0.6568], ["La", 0.9711, 0.7511, 0.879], ["La", 0.6545, 0.1328, 0.8552], ["O", 0.8128, 0.1706, 0.7494], ["O", 0.303, 0.3623, 0.7433], ["O", 0.0453, 0.2718, 0.7244], ["O", 0.3606, 0.0581, 0.7553], ["P", 0.281, 0.9106, 0.7689], ["O", 0.3201, 0.1581, 0.9649], ["O", 0.1353, 0.3, 0.9636], ["O", 0.8367, 0.6477, 0.737], ["P", 0.4996, 0.6667, 0.9505], ["O", 0.8782, 0.8934, 0.6601], ["O", 0.1457, 0.8068, 0.9657], ["O", 0.143, 0.9926, 0.6712], ["O", 0.6141, 0.5319, 0.8125], ["O", 0.217, 0.7787, 0.8693], ["O", 0.1704, 0.336, 0.6229]]}, "structure_after_r2scan": {"lattice_angstrom": [[9.228, 5.328, 0.0], [-9.228, 5.328, 0.0], [0.0, 0.0, 46.611]], "sites_fractional": [["Si", 0.9979, 0.5039, 0.5894], ["Si", 0.1698, 0.833, 0.5873], ["Si", 0.0047, 0.0033, 0.5873], ["Si", 0.163, 0.3349, 0.588], ["Si", 0.3336, 0.6713, 0.5857], ["Si", 0.3376, 0.1721, 0.5866], ["Si", 0.5006, 0.4997, 0.5868], ["Si", 0.6643, 0.8388, 0.5907], ["Si", 0.4991, 0.0002, 0.5855], ["Si", 0.6654, 0.3351, 0.5855], ["Si", 0.8287, 0.6693, 0.5887], ["Si", 0.832, 0.1719, 0.5921], ["C", 0.1653, 0.6672, 0.5735], ["C", 0.3321, 0.0031, 0.5739], ["C", 0.1693, 0.171, 0.5746], ["C", 0.333, 0.5014, 0.5756], ["C", 0.5009, 0.8356, 0.573], ["C", 0.5002, 0.3355, 0.5724], ["C", 0.6644, 0.67, 0.5754], ["C", 0.8359, 0.0041, 0.5768], ["C", 0.6661, 0.1679, 0.5748], ["C", 0.8311, 0.5038, 0.5748], ["C", 0.0004, 0.8328, 0.5757], ["C", 0.9983, 0.3358, 0.5755], ["Si", 0.1659, 0.6663, 0.5336], ["Si", 0.3328, 0.0005, 0.5335], ["Si", 0.1669, 0.1675, 0.5338], ["Si", 0.3331, 0.5003, 0.5341], ["Si", 0.5008, 0.8337, 0.5334], ["Si", 0.5001, 0.3336, 0.5328], ["Si", 0.6662, 0.6674, 0.5344], ["Si", 0.8337, 0.0011, 0.5352], ["Si", 0.6672, 0.1666, 0.534], ["Si", 0.833, 0.501, 0.5341], ["Si", 0.9997, 0.8323, 0.5342], ["Si", 0.9992, 0.3333, 0.5348], ["C", 0.1667, 0.5, 0.5205], ["C", 0.3333, 0.8333, 0.5205], ["C", 0.1667, 1.0, 0.5205], ["C", 0.3333, 0.3333, 0.5205], ["C", 0.5, 0.6667, 0.5205], ["C", 0.5, 0.1667, 0.5205], ["C", 0.6667, 0.5, 0.5205], ["C", 0.8333, 0.8333, 0.5205], ["C", 0.6667, 1.0, 0.5205], ["C", 0.8333, 0.3333, 0.5205], ["C", 0.0, 0.6667, 0.5205], ["C", 0.0, 0.1667, 0.5205], ["Si", 0.1667, 0.5, 0.4799], ["Si", 0.3333, 0.8333, 0.4799], ["Si", 0.1667, 1.0, 0.4799], ["Si", 0.3333, 0.3333, 0.4799], ["Si", 0.5, 0.6667, 0.4799], ["Si", 0.5, 0.1667, 0.4799], ["Si", 0.6667, 0.5, 0.4799], ["Si", 0.8333, 0.8333, 0.4799], ["Si", 0.6667, 1.0, 0.4799], ["Si", 0.8333, 0.3333, 0.4799], ["Si", 0.0, 0.6667, 0.4799], ["Si", 0.0, 0.1667, 0.4799], ["C", 0.1667, 0.6667, 0.4664], ["C", 0.3333, 0.0, 0.4664], ["C", 0.1667, 0.1667, 0.4664], ["C", 0.3333, 0.5, 0.4664], ["C", 0.5, 0.8333, 0.4664], ["C", 0.5, 0.3333, 0.4664], ["C", 0.6667, 0.6667, 0.4664], ["C", 0.8333, 0.0, 0.4664], ["C", 0.6667, 0.1667, 0.4664], ["C", 0.8333, 0.5, 0.4664], ["C", 0.0, 0.8333, 0.4664], ["C", 0.0, 0.3333, 0.4664], ["Si", 0.1667, 0.6667, 0.4259], ["Si", 0.3333, 0.0, 0.4259], ["Si", 0.1667, 0.1667, 0.4259], ["Si", 0.3333, 0.5, 0.4259], ["Si", 0.5, 0.8333, 0.4259], ["Si", 0.5, 0.3333, 0.4259], ["Si", 0.6667, 0.6667, 0.4259], ["Si", 0.8333, 0.0, 0.4259], ["Si", 0.6667, 0.1667, 0.4259], ["Si", 0.8333, 0.5, 0.4259], ["Si", 0.0, 0.8333, 0.4259], ["Si", 0.0, 0.3333, 0.4259], ["C", 1.0, 0.5, 0.4125], ["C", 0.1667, 0.8333, 0.4125], ["C", 0.0, 0.0, 0.4125], ["C", 0.1667, 0.3333, 0.4125], ["C", 0.3333, 0.6667, 0.4125], ["C", 0.3333, 0.1667, 0.4125], ["C", 0.5, 0.5, 0.4125], ["C", 0.6667, 0.8333, 0.4125], ["C", 0.5, 1.0, 0.4125], ["C", 0.6667, 0.3333, 0.4125], ["C", 0.8333, 0.6667, 0.4125], ["C", 0.8333, 0.1667, 0.4125], ["Si", 1.0, 0.5, 0.3719], ["Si", 0.1667, 0.8333, 0.3719], ["Si", 0.0, 0.0, 0.3719], ["Si", 0.1667, 0.3333, 0.3719], ["Si", 0.3333, 0.6667, 0.3719], ["Si", 0.3333, 0.1667, 0.3719], ["Si", 0.5, 0.5, 0.3719], ["Si", 0.6667, 0.8333, 0.3719], ["Si", 0.5, 1.0, 0.3719], ["Si", 0.6667, 0.3333, 0.3719], ["Si", 0.8333, 0.6667, 0.3719], ["Si", 0.8333, 0.1667, 0.3719], ["C", 0.1667, 0.6667, 0.3583], ["C", 0.3333, 0.0, 0.3583], ["C", 0.1667, 0.1667, 0.3583], ["C", 0.3333, 0.5, 0.3583], ["C", 0.5, 0.8333, 0.3583], ["C", 0.5, 0.3333, 0.3583], ["C", 0.6667, 0.6667, 0.3583], ["C", 0.8333, 0.0, 0.3583], ["C", 0.6667, 0.1667, 0.3583], ["C", 0.8333, 0.5, 0.3583], ["C", 0.0, 0.8333, 0.3583], ["C", 0.0, 0.3333, 0.3583], ["H", 0.1667, 0.6667, 0.3354], ["H", 0.3333, 0.0, 0.3354], ["H", 0.1667, 0.1667, 0.3354], ["H", 0.3333, 0.5, 0.3354], ["H", 0.5, 0.8333, 0.3354], ["H", 0.5, 0.3333, 0.3354], ["H", 0.6667, 0.6667, 0.3354], ["H", 0.8333, 0.0, 0.3354], ["H", 0.6667, 0.1667, 0.3354], ["H", 0.8333, 0.5, 0.3354], ["H", 0.0, 0.8333, 0.3354], ["H", 0.0, 0.3333, 0.3354], ["Si", 0.0001, 0.5008, 0.0014], ["Si", 0.1694, 0.8328, 0.0016], ["Si", 0.0005, 0.9999, 0.001], ["Si", 0.1644, 0.3274, 0.0003], ["Si", 0.3374, 0.6655, 0.0007], ["Si", 0.3317, 0.1633, 0.9991], ["Si", 0.5002, 0.4983, 0.9998], ["Si", 0.6621, 0.8273, 0.0005], ["Si", 0.4997, 0.9958, 0.9993], ["Si", 0.6644, 0.3281, 0.9976], ["Si", 0.8371, 0.6635, 0.0005], ["Si", 0.8326, 0.1635, 0.9996], ["C", 0.1699, 0.6653, 0.0138], ["C", 0.3338, 0.9982, 0.0137], ["C", 0.1654, 0.1645, 0.0141], ["C", 0.3308, 0.4948, 0.0131], ["C", 0.5001, 0.8305, 0.0145], ["C", 0.4995, 0.3322, 0.0126], ["C", 0.6697, 0.6642, 0.0131], ["C", 0.8309, 0.9961, 0.0128], ["C", 0.6682, 0.1639, 0.0128], ["C", 0.8322, 0.4966, 0.0137], ["C", 0.0009, 0.8338, 0.0134], ["C", 0.9994, 0.3322, 0.0126], ["Si", 0.1681, 0.6668, 0.0543], ["Si", 0.3335, 0.9997, 0.0538], ["Si", 0.167, 0.1665, 0.0542], ["Si", 0.3324, 0.4982, 0.0539], ["Si", 0.4999, 0.8332, 0.0542], ["Si", 0.5, 0.3333, 0.0532], ["Si", 0.6675, 0.6658, 0.0538], ["Si", 0.8319, 0.999, 0.0538], ["Si", 0.6672, 0.1662, 0.0533], ["Si", 0.8321, 0.4987, 0.0539], ["Si", 0.0002, 0.834, 0.0542], ["Si", 0.9994, 0.3332, 0.0539], ["C", 0.1667, 0.5, 0.0674], ["C", 0.3333, 0.8333, 0.0674], ["C", 0.1667, 1.0, 0.0674], ["C", 0.3333, 0.3333, 0.0674], ["C", 0.5, 0.6667, 0.0674], ["C", 0.5, 0.1667, 0.0674], ["C", 0.6667, 0.5, 0.0674], ["C", 0.8333, 0.8333, 0.0674], ["C", 0.6667, 1.0, 0.0674], ["C", 0.8333, 0.3333, 0.0674], ["C", 0.0, 0.6667, 0.0674], ["C", 0.0, 0.1667, 0.0674], ["Si", 0.1667, 0.5, 0.108], ["Si", 0.3333, 0.8333, 0.108], ["Si", 0.1667, 1.0, 0.108], ["Si", 0.3333, 0.3333, 0.108], ["Si", 0.5, 0.6667, 0.108], ["Si", 0.5, 0.1667, 0.108], ["Si", 0.6667, 0.5, 0.108], ["Si", 0.8333, 0.8333, 0.108], ["Si", 0.6667, 1.0, 0.108], ["Si", 0.8333, 0.3333, 0.108], ["Si", 0.0, 0.6667, 0.108], ["Si", 0.0, 0.1667, 0.108], ["C", 0.1667, 0.6667, 0.1216], ["C", 0.3333, 0.0, 0.1216], ["C", 0.1667, 0.1667, 0.1216], ["C", 0.3333, 0.5, 0.1216], ["C", 0.5, 0.8333, 0.1216], ["C", 0.5, 0.3333, 0.1216], ["C", 0.6667, 0.6667, 0.1216], ["C", 0.8333, 0.0, 0.1216], ["C", 0.6667, 0.1667, 0.1216], ["C", 0.8333, 0.5, 0.1216], ["C", 0.0, 0.8333, 0.1216], ["C", 0.0, 0.3333, 0.1216], ["Si", 0.1667, 0.6667, 0.1621], ["Si", 0.3333, 0.0, 0.1621], ["Si", 0.1667, 0.1667, 0.1621], ["Si", 0.3333, 0.5, 0.1621], ["Si", 0.5, 0.8333, 0.1621], ["Si", 0.5, 0.3333, 0.1621], ["Si", 0.6667, 0.6667, 0.1621], ["Si", 0.8333, 0.0, 0.1621], ["Si", 0.6667, 0.1667, 0.1621], ["Si", 0.8333, 0.5, 0.1621], ["Si", 0.0, 0.8333, 0.1621], ["Si", 0.0, 0.3333, 0.1621], ["C", 1.0, 0.5, 0.1754], ["C", 0.1667, 0.8333, 0.1754], ["C", 0.0, 0.0, 0.1754], ["C", 0.1667, 0.3333, 0.1754], ["C", 0.3333, 0.6667, 0.1754], ["C", 0.3333, 0.1667, 0.1754], ["C", 0.5, 0.5, 0.1754], ["C", 0.6667, 0.8333, 0.1754], ["C", 0.5, 1.0, 0.1754], ["C", 0.6667, 0.3333, 0.1754], ["C", 0.8333, 0.6667, 0.1754], ["C", 0.8333, 0.1667, 0.1754], ["Si", 1.0, 0.5, 0.2161], ["Si", 0.1667, 0.8333, 0.2161], ["Si", 0.0, 0.0, 0.2161], ["Si", 0.1667, 0.3333, 0.2161], ["Si", 0.3333, 0.6667, 0.2161], ["Si", 0.3333, 0.1667, 0.2161], ["Si", 0.5, 0.5, 0.2161], ["Si", 0.6667, 0.8333, 0.2161], ["Si", 0.5, 1.0, 0.2161], ["Si", 0.6667, 0.3333, 0.2161], ["Si", 0.8333, 0.6667, 0.2161], ["Si", 0.8333, 0.1667, 0.2161], ["C", 0.1667, 0.6667, 0.2296], ["C", 0.3333, 0.0, 0.2296], ["C", 0.1667, 0.1667, 0.2296], ["C", 0.3333, 0.5, 0.2296], ["C", 0.5, 0.8333, 0.2296], ["C", 0.5, 0.3333, 0.2296], ["C", 0.6667, 0.6667, 0.2296], ["C", 0.8333, 0.0, 0.2296], ["C", 0.6667, 0.1667, 0.2296], ["C", 0.8333, 0.5, 0.2296], ["C", 0.0, 0.8333, 0.2296], ["C", 0.0, 0.3333, 0.2296], ["H", 0.1667, 0.6667, 0.2526], ["H", 0.3333, 0.0, 0.2526], ["H", 0.1667, 0.1667, 0.2526], ["H", 0.3333, 0.5, 0.2526], ["H", 0.5, 0.8333, 0.2526], ["H", 0.5, 0.3333, 0.2526], ["H", 0.6667, 0.6667, 0.2526], ["H", 0.8333, 0.0, 0.2526], ["H", 0.6667, 0.1667, 0.2526], ["H", 0.8333, 0.5, 0.2526], ["H", 0.0, 0.8333, 0.2526], ["H", 0.0, 0.3333, 0.2526], ["O", 0.643, 0.8995, 0.7654], ["O", 0.3737, 0.0033, 0.8492], ["La", 0.0002, 0.0184, 0.8102], ["P", 0.708, 0.796, 0.7576], ["O", 0.219, 0.7819, 0.7118], ["P", 0.7175, 0.0596, 0.777], ["O", 0.362, 0.6632, 0.9655], ["O", 0.1117, 0.8835, 0.833], ["O", 0.339, 0.7834, 0.7568], ["O", 0.8426, 0.9861, 0.713], ["O", 0.7602, 0.3846, 0.7639], ["P", 0.3426, 0.8353, 0.6342], ["O", 0.5825, 0.4316, 0.8617], ["O", 0.9883, 0.5173, 0.623], ["O", 0.8862, 0.6585, 0.6735], ["O", 0.8654, 0.1605, 0.9631], ["O", 0.051, 0.0091, 0.6216], ["O", 0.2904, 0.3565, 0.6695], ["O", 0.0278, 0.6702, 0.9219], ["P", 0.3517, 0.7756, 0.7213], ["O", 0.1366, 0.0781, 0.7298], ["O", 0.4999, 0.5296, 0.9649], ["O", 0.7615, 0.5485, 0.901], ["O", 0.8152, 0.6817, 0.6243], ["O", 0.6033, 0.0948, 0.7842], ["La", 0.6429, 0.9148, 0.6747], ["O", 0.8671, 0.8792, 0.7643], ["P", 0.0416, 0.0084, 0.6545], ["P", 0.6851, 0.4433, 0.8364], ["P", 0.8732, 0.1365, 0.7197], ["O", 0.7967, 0.0631, 0.8863], ["O", 0.4974, 0.3568, 0.9123], ["O", 0.5341, 0.3441, 0.6667], ["La", 0.5152, 0.2608, 0.7752], ["O", 0.3164, 0.8892, 0.8022], ["O", 0.4999, 0.9043, 0.7135], ["O", 0.4741, 0.9535, 0.8905], ["P", 0.0109, 0.6669, 0.953], ["P", 0.1485, 0.2106, 0.7436], ["O", 0.637, 0.8011, 0.9653], ["O", 0.1195, 0.8193, 0.7668], ["O", 0.3494, 0.6358, 0.7143], ["P", 0.2674, 0.9731, 0.8235], ["O", 0.2518, 0.9746, 0.8985], ["La", 0.8536, 0.3872, 0.6629], ["La", 0.4717, 0.1375, 0.9332], ["O", 0.3704, 0.1981, 0.6227], ["O", 0.5008, 0.4685, 0.6223], ["P", 0.0021, 0.158, 0.9515], ["O", 0.7987, 0.7803, 0.8233], ["P", 0.628, 0.4086, 0.8939], ["O", 0.8415, 0.5356, 0.8434], ["O", 0.0117, 0.1579, 0.9189], ["O", 0.0362, 0.1482, 0.6623], ["P", 0.9308, 0.0483, 0.8887], ["P", 0.1491, 0.3205, 0.6566], ["P", 0.7642, 0.4649, 0.7364], ["O", 0.6383, 0.292, 0.8254], ["P", 0.6443, 0.6727, 0.8146], ["O", 0.6523, 0.6676, 0.6675], ["La", 0.03, 0.8308, 0.7202], ["O", 0.3344, 0.6959, 0.6209], ["O", 0.026, 0.1103, 0.8625], ["O", 0.0076, 0.5291, 0.9659], ["O", 0.4742, 0.9762, 0.6208], ["O", 0.3749, 0.8413, 0.6647], ["O", 0.8731, 0.6678, 0.9649], ["O", 0.0939, 0.1902, 0.7741], ["O", 0.9085, 0.9037, 0.8978], ["O", 0.6593, 0.3175, 0.9639], ["O", 0.6585, 0.2796, 0.8889], ["La", 0.4658, 0.4976, 0.7065], ["O", 0.9983, 0.0218, 0.9647], ["O", 0.6434, 0.3374, 0.6214], ["O", 0.0765, 0.3978, 0.6676], ["O", 0.8049, 0.1764, 0.6954], ["O", 0.8087, 0.076, 0.8033], ["O", 0.4995, 0.6697, 0.9197], ["O", 0.5965, 0.4096, 0.7318], ["O", 0.4955, 0.9881, 0.9654], ["O", 0.5244, 0.671, 0.8298], ["O", 0.8203, 0.1849, 0.626], ["O", 0.6486, 0.7277, 0.7291], ["O", 0.2042, 0.8364, 0.623], ["P", 0.3195, 0.9052, 0.881], ["P", 0.506, 0.3358, 0.6357], ["O", 0.8229, 0.4255, 0.7104], ["O", 0.6521, 0.8457, 0.6245], ["O", 0.293, 0.112, 0.8097], ["O", 0.6241, 0.6725, 0.7804], ["P", 0.8011, 0.7097, 0.6568], ["La", 0.9707, 0.7327, 0.8778], ["La", 0.6538, 0.1091, 0.8567], ["O", 0.8113, 0.1501, 0.7501], ["O", 0.2998, 0.3403, 0.741], ["O", 0.0395, 0.2476, 0.7241], ["O", 0.3631, 0.0322, 0.7552], ["P", 0.2804, 0.8837, 0.7683], ["O", 0.3187, 0.1533, 0.9653], ["O", 0.1352, 0.2965, 0.964], ["O", 0.8425, 0.6277, 0.7403], ["P", 0.4995, 0.6661, 0.9507], ["O", 0.8781, 0.886, 0.6603], ["O", 0.1447, 0.8046, 0.9662], ["O", 0.1421, 0.9799, 0.6706], ["O", 0.6318, 0.5113, 0.8125], ["O", 0.2165, 0.7537, 0.872], ["O", 0.1645, 0.3279, 0.6232]]}, "definitions": "The barrier for holes is the channel's valence edge less the insulator's, and that for electrons is the insulator's conduction edge less the channel's. By our own rule, the glass's valence edge passes over one filled level for every 20 anions, which in oxides usually puts it 0.2 to 0.7 eV under the highest, and with nitrogen can put it further. Its conduction edge passes over up to as many empty levels that are spread over fewer than ten atoms.", "run_times": ["r²SCAN and HSE06 on the channel's crystal (8 atoms): 8 s on 16 vCPUs (Intel Xeon).", "melt, quench and vibrations of the glass with PET-MAD, 6 runs (109 atoms): 2,513 to 5,210 s each on 4 vCPUs (AMD EPYC).", "r²SCAN relaxation of the glass in the DFT code, 6 runs (109 atoms): 321 to 1,168 s each on 16 vCPUs (AMD EPYC, Intel Xeon).", "levels of the glass in the DFT code, once with HSE06 and twice with dielectric-dependent PBE0, 6 runs (109 atoms): 305 to 1,242 s each on 16 vCPUs (AMD EPYC, Intel Xeon).", "melt and quench of the insulator on the channel with PET-MAD, 10 runs (276 atoms): 651 to 3,178 s each on 16 vCPUs (AMD EPYC, Intel Xeon).", "r²SCAN relaxation of the stack in the DFT code, 10 runs (372 atoms): 273 to 530 s each on 16 vCPUs (AMD EPYC, Intel Xeon)."]}